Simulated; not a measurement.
{"title": "CF₃I breaking its C–I bond, on bare zinc-blende ZnS(110)", "sort": "an etchant's dissociation", "process": "chemical etching, by neutral molecules or atoms in a vacuum, with no ions, light or solvent", "equation": "the surface + CF₃I(g) → CF₃ (on 1 S) + I (on 1 Zn)", "notation": "A star marks an atom that is bound to the rest of the solid, a dot a dangling bond, and (g) one molecule or atom in the gas.", "surface": "bare zinc-blende ZnS(110).", "molecules": ["CF₃I, trifluoroiodomethane"], "series": [{"series": "A molecule breaks one of its bonds on a bare surface (the surface: bare zinc-blende ZnS(110))", "what_changes": "the etchant", "here": "CF₃I"}, {"series": "A molecule breaks one of its bonds on a bare surface (the etchant: CF₃I)", "what_changes": "the surface and its site", "here": "bare zinc-blende ZnS(110)"}], "method": {"slab": "The slab was cut from the bulk crystal, with 5 atomic layers and a bare, relaxed back. The lowest 2 are held. For this record DFT relaxed all but the 24 held atoms of the slab's 60 (Zn₃₀S₃₀), in a periodic cell of 11.39 by 10.74 Å at 90° (1.22 nm²) that is 25 Å high.", "dft": "Plane-wave PAW DFT, with a cutoff of 570 eV (around which the plane waves fade out), a 2×2 mesh of k-points shifted from Γ by 0.5 and 0.5 of a step, Gaussian smearing of 0.01 eV and a dipole correction. Each gas is one molecule in a box, at the same cutoff. Structures were converged on r²SCAN+rVV10's own forces, to 0.03 eV/Å unless a doubt says otherwise, by our optimiser, in which a learned potential only chooses the next point. Each energy is then a single point with a search for lower electronic states, magnetic ones included. The values in HSE06-D3(BJ), rev-vdW-DF2 and RPBE are such single points on r²SCAN+rVV10's structures, and not those methods' own minima or saddles. RPBE has no dispersion term, so can put a state that dispersion binds, as it does a large adsorbed molecule, far too high.", "search": "Paths were searched with the potential PET-MAD (PET-MAD-S 1.6, learned from r²SCAN without spin), with D3(BJ) added. From 4 choices of reacting atoms it relaxed 113 poses with the bonds half made, tried to climb from 18 of them to saddles, and drove the bonds from 10 other starts, and found 12 paths, repeats included. The choices were of these sorts: with only I drawn to Zn; with I drawn to Zn and C to S; with I drawn to Zn and C to Zn. 4 of the lowest paths were then tried in DFT. The record gives one that runs downhill from the gas if there is one, and otherwise the lowest, preferring those without side reactions. Each saddle has a negative curvature in DFT, and was followed down on both sides. A lower path, or another reaction altogether, may exist. Any barrier between the gas and the path's start wasn't searched for in DFT. Beside those counts, a second search from 36 new starts, with another learned potential, offered DFT no further path. The lowest product was sought from poses of the whole gas, and then by 426 relaxations in another learned potential, with the fragments set down at random sites or as in like cases' products. DFT relaxed 3 of the forms that those searches gave. The times that are listed leave out those searches' runs on the potentials.", "zero_point_terms": "They are harmonic, from the vibrations of 11 atoms at and around the reacting bonds, with all the others held.", "warnings": "The optimiser's points go through the program's interface for dynamics, which can warn of a trajectory's energy whenever the search jumps to an unrelated structure. A real change of electronic state at a given structure shows against its single point, and is then listed as a doubt."}, "known_errors": ["This sort of step hasn't been checked against measurements. Where 17 saddles from the same search were set against experiments, mostly for small molecules on silicon and metals, r²SCAN+rVV10's energy from the gas was off by 0.38 eV on average (70% of their mean size), and too low in 16.", "In a random 44 steps with a whole barrier, a harder search from another seed moved that by a mean 0.04 eV (3%), and lowered no highest saddle by over 0.05 eV, but in two it found only a barrier 0.3 or 0.5 eV (5 or 48%) higher. Of eight with a partial or stray path, it lowered one by 1.05 eV (75% of those barriers' mean). Of 11 with no barrier, it gave a saddle in one. ", "Energies are electronic ones, extrapolated to no smearing, with no zero-point, thermal or entropy terms and no spin–orbit coupling. They hold for this slab and coverage, and the slab's size wasn't varied for this case.", "The usual search tries only some starts, at nearby pairs of sites, so for a dissociation it can miss a much easier route, such as an attack from another side or by a farther atom."], "reacting_bonds": {"mechanism_searched": "One C–I bond parts. The halves were drawn towards open atoms of the surface, but are free to end anywhere, or to part further.", "site_and_mechanism": "with I drawn to Zn and C to S", "bonds_to_break": ["I65–C61"], "pairs_that_the_search_drew_together": ["Zn49–I65", "S56–C61"]}, "outcome": "One saddle was found on the path.", "values": [{"quantity": "barrier", "definition": "The energy of the saddle less that of the path's start.", "eV": {"r²SCAN+rVV10": 1.93, "HSE06-D3(BJ)": 2.2, "rev-vdW-DF2": 1.79, "RPBE": 1.87}, "agreement": "The slab's 3 methods with dispersion span 0.41 eV, or 21% of r²SCAN+rVV10's value.", "zero_point_term_to_add_eV": {"r²SCAN+rVV10": -0.02}}, {"quantity": "saddle's energy from the gas", "definition": "The energy of the saddle less that of the reactants apart. It's negative where the saddle lies below the gas's level.", "eV": {"r²SCAN+rVV10": 1.35, "HSE06-D3(BJ)": 1.53, "rev-vdW-DF2": 1.3, "RPBE": 1.98}, "agreement": "The slab's 3 methods with dispersion agree on the sign, and span 0.23 eV, or 17% of r²SCAN+rVV10's value. RPBE, without dispersion, has the same sign as r²SCAN+rVV10.", "zero_point_term_to_add_eV": {"r²SCAN+rVV10": -0.01}}, {"quantity": "reverse barrier", "definition": "The energy of the saddle less that of the path's end.", "eV": {"r²SCAN+rVV10": 2.35, "HSE06-D3(BJ)": 2.61, "rev-vdW-DF2": 2.12, "RPBE": 1.98}, "agreement": "The slab's 3 methods with dispersion span 0.49 eV, or 21% of r²SCAN+rVV10's value.", "zero_point_term_to_add_eV": {"r²SCAN+rVV10": -0.03}}, {"quantity": "largest rise", "definition": "Each method's own largest rise from one state to a later one, between the reactants and the products, among the states that it calculated. In r²SCAN+rVV10 it's from the path's start to the saddle.", "eV": {"r²SCAN+rVV10": 1.93, "HSE06-D3(BJ)": 2.2, "rev-vdW-DF2": 1.79, "RPBE": 1.98}, "agreement": "The slab's 3 methods with dispersion span 0.41 eV, or 21% of r²SCAN+rVV10's value.", "zero_point_term_to_add_eV": {"r²SCAN+rVV10": -0.02}}, {"quantity": "adsorption energy", "definition": "The energy of the path's start less that of the reactants apart. It's negative where the gas binds, before it reacts. Only places near the reacting sites were searched.", "eV": {"r²SCAN+rVV10": -0.58, "HSE06-D3(BJ)": -0.67, "rev-vdW-DF2": -0.49, "RPBE": 0.1}, "agreement": "The slab's 3 methods with dispersion agree on the sign, and span 0.18 eV, or 31% of r²SCAN+rVV10's value. RPBE, without dispersion, has the opposite sign to r²SCAN+rVV10.", "zero_point_term_to_add_eV": {"r²SCAN+rVV10": 0.01}}, {"quantity": "reaction energy", "definition": "The energy of the path's end less that of the reactants apart. It's negative where the step releases energy. The product is the minimum in which this path ends, and may not be the lowest.", "eV": {"r²SCAN+rVV10": -1.0, "HSE06-D3(BJ)": -1.07, "rev-vdW-DF2": -0.82, "RPBE": 0.0}, "agreement": "The slab's 3 methods with dispersion agree on the sign, and span 0.25 eV, or 25% of r²SCAN+rVV10's value.", "zero_point_term_to_add_eV": {"r²SCAN+rVV10": 0.03}}], "rate_constants": {"about": "log₁₀ of rates in s⁻¹ over one saddle at one site, by harmonic transition-state theory. Each takes its method's energies, and r²SCAN+rVV10's quantum vibrations of the atoms that the zero-point terms cover, with those under 50 cm⁻¹ raised to that. The spread is that of the methods with dispersion. It isn't the whole error, since tunnelling, other paths, anharmonic motion and the other atoms' entropy are left out. None is given where a barrier is too low for the theory, or from a molecule that the method binds by under 3kT. They haven't been checked against measurements, and aren't rates of growth or etching.", "tables": [{"of": "From the gas over the saddle. It's for a free site and an ideal gas at 1 Torr, and holds while adsorbed molecules mostly desorb again. None is given where they would mostly fill the site.", "rates": [{"celsius": 25, "log10_per_second": {"r²SCAN+rVV10": -22.4, "HSE06-D3(BJ)": -25.4, "rev-vdW-DF2": -21.5, "RPBE": -32.9}, "spread_in_decades": 3.9}, {"celsius": 250, "log10_per_second": {"r²SCAN+rVV10": -12.1, "HSE06-D3(BJ)": -13.8, "rev-vdW-DF2": -11.6, "RPBE": -18.1}, "spread_in_decades": 2.2}, {"celsius": 600, "log10_per_second": {"r²SCAN+rVV10": -6.5, "HSE06-D3(BJ)": -7.5, "rev-vdW-DF2": -6.2, "RPBE": -10.1}, "spread_in_decades": 1.3}]}, {"of": "From the path's start over the saddle. The molecule can desorb instead, so this doesn't rank gases by how readily they react.", "rates": [{"celsius": 25, "log10_per_second": {"r²SCAN+rVV10": -20.0, "HSE06-D3(BJ)": -24.5, "rev-vdW-DF2": -17.7, "RPBE": null}, "spread_in_decades": 6.8}, {"celsius": 250, "log10_per_second": {"r²SCAN+rVV10": -6.0, "HSE06-D3(BJ)": -8.6, "rev-vdW-DF2": -4.7, "RPBE": null}, "spread_in_decades": 3.9}, {"celsius": 600, "log10_per_second": {"r²SCAN+rVV10": 1.4, "HSE06-D3(BJ)": -0.1, "rev-vdW-DF2": 2.2, "RPBE": null}, "spread_in_decades": 2.3}]}, {"of": "Backwards from the path's end over the saddle.", "rates": [{"celsius": 25, "log10_per_second": {"r²SCAN+rVV10": -26.6, "HSE06-D3(BJ)": -31.0, "rev-vdW-DF2": -22.8, "RPBE": -20.3}, "spread_in_decades": 8.2}, {"celsius": 250, "log10_per_second": {"r²SCAN+rVV10": -9.7, "HSE06-D3(BJ)": -12.1, "rev-vdW-DF2": -7.4, "RPBE": -6.1}, "spread_in_decades": 4.7}, {"celsius": 600, "log10_per_second": {"r²SCAN+rVV10": -0.6, "HSE06-D3(BJ)": -2.1, "rev-vdW-DF2": 0.7, "RPBE": 1.5}, "spread_in_decades": 2.8}]}]}, "notes": ["A separate search over sites and conformers found no product of this equation alone that lies more than 0.05 eV below this path's."], "states": {"about": "All of these are r²SCAN+rVV10's, unless a key names another method. An atom's number is its place in the cell, and a bonded neighbour is any atom within about 1.3 times the sum of the covalent radii, which at a saddle can be a mere contact. Energies count from the surface before the step, with any arriving gas far away. An imaginary wavenumber is from DFT's curvature along a direction that the optimiser's model gave, so its size is a lower limit. A slab's gap and edges are those of the whole thin slab at its k-points, surface states and underside included, so they aren't the material's own. Those points omit Γ, so they can overstate even the slab's gap, and serve only to compare states. Where a molecule has no bound empty level, its LUMO is a state of its box. The dipole is the whole cell's, and is positive where its positive end is on top.", "in_order": [{"state": "the surface before the step", "is": "a minimum", "bonded_neighbours_Å": {"Zn49": "S56 2.25, S60 2.25, S43 2.27", "S56": "Zn51 2.25, Zn49 2.25, Zn39 2.31"}, "bader_charges_e": {"Zn49": 0.93, "S56": -0.91}, "gap_eV": {"r²SCAN+rVV10": 3.61, "HSE06-D3(BJ)": 4.31}, "band_edges_from_the_vacuum_eV": {"r²SCAN+rVV10": {"highest_filled": -6.5, "lowest_empty": -2.9}, "HSE06-D3(BJ)": {"highest_filled": -6.94, "lowest_empty": -2.63}}, "dipole_e_Å": 0.0}, {"state": "the arriving gas", "is": "a molecule of CIF₃", "lengths_Å": {"I65–C61": 2.16}, "bonded_neighbours_Å": {"C61": "F64 1.33, F63 1.33, F62 1.33, I65 2.16", "I65": "C61 2.16"}, "bader_charges_e": {"C61": 1.86, "I65": 0.13}, "homo_lumo_gap_eV": {"r²SCAN+rVV10": 4.68, "HSE06-D3(BJ)": 5.56}}, {"state": "the path's start", "is": "a minimum", "energy_eV": -0.58, "lengths_Å": {"I65–C61": 2.19, "Zn49–I65": 2.97, "S56–C61": 3.9}, "bonded_neighbours_Å": {"Zn49": "S60 2.27, S56 2.28, S43 2.30, I65 2.97", "S56": "Zn51 2.24, Zn49 2.28, Zn39 2.30", "C61": "F63 1.33, F64 1.33, F62 1.33, I65 2.19", "I65": "C61 2.19, Zn49 2.97"}, "bader_charges_e": {"Zn49": 0.92, "S56": -0.91, "C61": 1.87, "I65": 0.16, "sum over the atoms from the gas": 0.04}, "gap_eV": {"r²SCAN+rVV10": 3.26, "HSE06-D3(BJ)": 4.07}, "dipole_e_Å": 0.13}, {"state": "the saddle", "is": "a saddle", "energy_eV": 1.35, "lengths_Å": {"I65–C61": 3.03, "Zn49–I65": 2.61, "S56–C61": 2.67}, "imaginary_wavenumber_per_cm": 171, "bonded_neighbours_Å": {"Zn49": "S60 2.29, S43 2.31, S56 2.34, I65 2.61", "S56": "Zn51 2.25, Zn39 2.30, Zn49 2.34", "C61": "F63 1.30, F62 1.31, F64 1.31", "I65": "Zn49 2.61"}, "bader_charges_e": {"Zn49": 0.93, "S56": -0.79, "C61": 2.11, "I65": -0.29, "sum over the atoms from the gas": -0.15}, "gap_eV": {"r²SCAN+rVV10": 0.93, "HSE06-D3(BJ)": 1.27}, "dipole_e_Å": 0.07}, {"state": "the path's end", "is": "a minimum", "energy_eV": -1.0, "lengths_Å": {"I65–C61": 4.27, "Zn49–I65": 2.48, "S56–C61": 1.83}, "bonded_neighbours_Å": {"Zn49": "S60 2.28, S43 2.36, S56 2.64, I65 2.48", "S56": "C61 1.83, Zn51 2.33, Zn39 2.40, Zn49 2.64", "C61": "F62 1.32, F63 1.34, F64 1.35, S56 1.83", "I65": "Zn49 2.48"}, "bader_charges_e": {"Zn49": 0.89, "S56": -0.41, "C61": 1.89, "I65": -0.48, "sum over the atoms from the gas": -0.6}, "gap_eV": {"r²SCAN+rVV10": 2.89, "HSE06-D3(BJ)": 3.51}, "dipole_e_Å": -0.37}]}, "structures": {"about": "Positions in Å of the reacting groups and the atoms that hold them, with the vacuum along +z. The minima and saddles are r²SCAN+rVV10's. The slab is periodic in its plane, so two bonded atoms may be printed a cell apart.", "the path's start": "Zn39 5.68 8.11 11.92; S43 3.80 12.08 11.83; Zn49 3.76 10.50 13.50; Zn51 7.57 10.37 13.33; S56 5.67 9.33 13.88; S60 1.88 9.27 13.84; C61 4.16 10.78 17.18; F62 3.81 11.06 18.43; F63 3.70 9.57 16.86; F64 5.49 10.77 17.10; I65 3.33 12.29 15.83", "the saddle": "Zn39 5.69 8.01 11.82; S43 3.78 12.09 11.84; Zn49 3.70 10.68 13.67; Zn51 7.64 10.41 13.29; S56 5.66 9.40 13.65; S60 1.89 9.30 13.86; C61 5.51 8.77 16.24; F62 5.60 9.17 17.49; F63 4.42 8.09 16.04; F64 6.60 8.08 15.98; I65 4.41 11.58 16.01", "the path's end": "Zn39 5.69 7.97 11.71; S43 3.79 12.05 11.90; Zn49 3.49 10.88 13.93; Zn51 7.77 10.44 13.30; S56 5.68 9.45 13.59; S60 1.89 9.26 13.87; C61 5.84 8.32 15.03; F62 6.08 8.99 16.14; F63 4.71 7.62 15.17; F64 6.84 7.44 14.85; I65 3.95 12.00 16.08"}, "run_times": ["search for the step's paths with the learned potential PET-MAD and D3(BJ) (65 atoms): 684 s on 16 vCPUs (AMD EPYC).", "starts for a second search with the learned potential PET-MAD and D3(BJ) (65 atoms): 114 s on 8 vCPUs (Intel Xeon).", "searches for saddles and their ends with a learned potential, and not DFT (65 atoms): 42 s on one shared H100.", "r²SCAN+rVV10 relaxation, with the learned potential PET-MAD choosing the steps, 7 runs (60 to 65 atoms): 89 to 386 s each on 16 vCPUs (AMD EPYC 9755, Intel Xeon).", "r²SCAN+rVV10 single point, with a search for lower electronic states, 10 runs (60 to 65 atoms): 88 to 329 s each on 16 vCPUs (AMD EPYC, AMD EPYC 9755, Intel Xeon, Intel Xeon 6975P-C).", "r²SCAN+rVV10 relaxation of a molecule in the DFT code, with the learned potential PET-MAD choosing the steps (5 atoms): 33 s on 8 vCPUs (Intel Xeon).", "r²SCAN+rVV10 single point of a molecule in the DFT code, with a search for lower electronic states (5 atoms): 36 s on 8 vCPUs (Intel Xeon).", "r²SCAN+rVV10 search for saddles and their ends in the DFT code, with the learned potential PET-MAD choosing the steps (65 atoms): 3,210 s on 16 vCPUs (Intel Xeon).", "rev-vdW-DF2 single point of a molecule in the DFT code, with a search for lower electronic states (5 atoms): 27 s on 8 vCPUs (AMD EPYC).", "RPBE single point of a molecule in the DFT code, with a search for lower electronic states (5 atoms): 19 s on 8 vCPUs (AMD EPYC).", "HSE06-D3(BJ) single point of a molecule in the DFT code, with a search for lower electronic states (5 atoms): 36 s on 8 vCPUs (AMD EPYC).", "rev-vdW-DF2 single point, with a search for lower electronic states (60 atoms): 163 s on 16 vCPUs (Intel Xeon).", "RPBE single point, with a search for lower electronic states (60 atoms): 98 s on 16 vCPUs (Intel Xeon).", "HSE06-D3(BJ) single point, with a search for lower electronic states (60 atoms): 471 s on 16 vCPUs (AMD EPYC).", "rev-vdW-DF2 single points on 3 structures in the DFT code, with a search for lower electronic states (65 atoms): 201 s on 16 vCPUs (AMD EPYC).", "RPBE single points on 3 structures in the DFT code, with a search for lower electronic states (65 atoms): 436 s on 16 vCPUs (AMD EPYC).", "HSE06-D3(BJ) single points on 3 structures in the DFT code, with a search for lower electronic states (65 atoms): 77 s on one H100.", "r²SCAN+rVV10 force constants by finite differences in the DFT code, 4 runs (60 to 65 atoms): 777 to 1,386 s each on 16 vCPUs (AMD EPYC, Intel Xeon).", "r²SCAN+rVV10 force constants by finite differences in the DFT code (5 atoms): 164 s on 8 vCPUs (AMD EPYC)."]}